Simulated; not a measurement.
{"formula": "TlAgTe", "space_group": "Pnma", "property": "point defect", "of": {"defect": "Tl on Ag's site"}, "method": {"name": "HSE06 supercell at one k-point, with the atoms held where r²SCAN+rVV10 left them after a search in PBEsol, and corrected for its size", "program": "VASP 6.6.1, with our DFT code for the band gap and the permittivities, our DFT code for the step to the valence-band top, and pydefect 0.10.1 for the correction", "known_error": "This sort of defect wasn't checked systematically, but donors' levels deeper than 0.1 eV were 0.3 eV from measured ones on average, and anion vacancies' 0.5 eV. Any check of this hybrid's levels against measurement, here or in the notes, used r²SCAN's step from the supercell's highest filled level to the valence-band top. None was repeated with the hybrid's own step, which is used here. That step is calculated in our DFT code, and is taken to be the same in VASP. At its one k-point the perfect supercell has relaxed to a structure that differs by 0.09 Å (root mean square) from the crystal's own cell. The band edges are that cell's, and the supercell's may differ, so the levels' places in the gap are less sure."}, "notes": ["Charges from +2 to 0 were calculated, in a supercell of 48 atoms whose images lie 11.7 Å apart. There, at one mean-value k-point, away from Γ, VASP relaxed eleven defect structures with PBEsol, and then, with r²SCAN+rVV10, the best at each charge that the defect held. A relaxation stops, often at its first step in the second functional, once it is predicted to gain under 4 meV more in the first or 8 meV in the second, and that gain is counted. One that runs out of steps may have up to 50 meV left. The size correction (after Kumagai and Oba) uses a static permittivity of 30 to 44 by axis.", "Only the nearest neighbours are listed, so longer bonds may be left out.", "The remaining notes are on the crystal's structure and ground state.", "r²SCAN+rVV10 puts Cu's and Ag's filled d levels too high, so such a compound's gap is typically 0.6 to 1.1 eV too narrow, and can close.", "With spin–orbit coupling a gap in r²SCAN+rVV10 is usually too narrow, so it needn't be nearer the real one than the gap without."], "caution": "Some of these results are doubtful; see the notes after them.", "structure": {"cell": {"a": 8.696, "b": 4.885, "c": 7.823}, "sites": [["Tl", "4c", 0.0144, 0.25, 0.1761], ["Ag", "4c", 0.335, 0.25, 0.916], ["Te", "4c", 0.1842, 0.25, 0.6013]], "relaxed_in": "r²SCAN+rVV10", "starting_structure": "a measured one from the Crystallography Open Database"}, "values": {"host_band_gap_eV": 1.08, "stable_charges": [2, 0], "further_charges_may_be_stable": true, "transition_levels": [{"charges": "+2/0", "above_valence_band_eV": 0.25, "below_conduction_band_eV": 0.84}]}, "ground_state": {"method": "r²SCAN+rVV10", "program": "our DFT code", "energy_above_hull_meV_per_atom": 0, "magnetic_order": "none"}, "notes_on_the_results": {"notes": ["VASP then ran HSE06 on three of the defect's structures and on the perfect cell, with the atoms held. Those are the states that were stable in r²SCAN or might become so, and the hybrid hasn't tested any other charge. The valence-band top is the perfect cell's highest level, moved by HSE06's own step from its k-point to the true top, and the gap of 1.1 eV is HSE06's by our DFT code. These values leave out spin–orbit coupling, which narrows the ground state's gap by 0.25 eV. The step from the perfect cell's highest filled level to the valence-band top is 0.26 eV, by two HSE06 runs in our DFT code on r²SCAN+rVV10's structures: the perfect supercell at its one k-point, and the crystal's own cell on a k-mesh. Having only one k-point shifts that level, usually downwards through the exact exchange, and counting the step from it cancels that error.", "As the Fermi level rises through the gap, the defect's charge goes from +2 to 0. (+2/0) lies 0.25 eV above the valence-band top and 0.84 eV below the conduction-band bottom. It takes more than one electron at once, but there the charge +1 lies 0.02 eV higher, so near that a negative U isn't shown. No negative state was found to be stable in the gap.", "Counting from the valence-band top, the study from r²SCAN+rVV10's energies, in the same gap, has no level in the gap.", "At a charge of +2, it has 4 Te at 2.89 to 3.00 Å and 1 Tl at 3.48 Å, where Ag had 4 Te at 2.79 to 3.04 Å and 2 Tl at 3.35 Å (of which 1 Tl is now 3.62 Å away). At a charge of 0, it has 4 Te at 3.11 to 3.29 Å and 5 Tl at 3.35 to 3.71 Å, where Ag had 4 Te at 2.79 to 3.04 Å and 4 Tl at 3.35 to 3.55 Å, and lies 0.3 Å off the site.", "No run was made at a negative charge, since the search stops where PBEsol shows no level of the defect's own for more electrons, so such a state isn't ruled out. That near the valence-band top, and at so high a charge, (+2/0) may not lie in the gap at all, given the error of the correction for the cell's size. Not every starting structure settled in the search for a distortion that traps an electron at a charge of +2, so a lower state at a charge of +1 may have been missed."]}, "run_times": {"this_property": ["Our DFT code, r²SCAN single point, 2 runs (12 atoms): 9 s (45 k-points) and 13 s (128 k-points) on 4 vCPUs (Intel Xeon 6975P-C).", "Our DFT code, r²SCAN single point with band energies, 5 runs (12 atoms, 72 k-points): from 12 s (bands at 10 k-points) to 38 s (bands at 87 k-points) on 4 vCPUs, summing to 1.9 min.", "Our DFT code, HSE06 single point with band energies (12 atoms, 54 k-points, bands at 8 k-points): 5.2 min on 16 vCPUs (AMD EPYC).", "Our DFT code, HSE06 single point (12 atoms, 54 k-points): 2.1 min on 16 vCPUs (AMD EPYC).", "Our DFT code, r²SCAN single point with band energies (12 atoms, 72 k-points, bands at 4 k-points): 17 s on 4 vCPUs (AMD EPYC).", "Our DFT code, r²SCAN DFPT Γ-point phonons, permittivity and Born charges with their ground state (12 atoms, 72 k-points, 270-point k-mesh for the density and further k-points of its own for the field's response): 3.3 min on 16 vCPUs (AMD EPYC).", "pydefect, finite-size charge corrections, 10 runs: 2 to 3 s each on 4 vCPUs (AMD EPYC), summing to 24 s.", "Our DFT code, HSE06 single point of the perfect supercell for the step to the valence-band top (48 atoms, 1 k-point): 33 s on 16 vCPUs (Intel Xeon).", "Our DFT code, HSE06 single point with band edges for the step to the valence-band top (12 atoms, 60 k-points): 36 s on 16 vCPUs (Intel Xeon).", "Its runs, timed or not, include those on the perfect crystal, and the semilocal search for the defect's structures."]}}